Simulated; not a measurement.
{"formula": "CaPdZn2Ga", "space_group": "Imm2", "property": "Bader charges", "method": {"name": "r²SCAN, with Bader's analysis of the density", "program": "our DFT code", "known_error": "In our tests on over 100 crystals, our DFT code's and VASP's mean charges of an element differed by 0.01 e in the median, and by about 0.3 e at most, in perchlorates, where our DFT code's match a calculation with all the electrons."}, "notes": ["Sites are numbered by element in the order of the structure's list, and are given only where an element's atoms differ by 0.05 e or more.", "A Bader charge is not an oxidation state: in a salt it's usually smaller, and in an alloy it also counts how the atoms share the space.", "Our own script averages the atoms' charges, and gives any maximum of the density on a bond between two like atoms of a non-metal or metalloid to those atoms.", "Electrons between the atoms, as in an electride, count as an atom's unless the density has a maximum there."], "values": {"mean_charges_e": {"Ca": 1.43, "Pd": -0.85, "Zn": -0.17, "Ga": -0.23}, "charges_of_unlike_sites_e": {"Zn1": -0.21, "Zn2": -0.14}, "mean_basin_volumes_Å3": {"Ca": 14.4, "Pd": 23.1, "Zn": 18.1, "Ga": 20.0}}, "structure": {"cell": {"a": 4.271, "b": 4.278, "c": 10.259}, "sites": [["Ca", "2a", 0, 0, 0], ["Pd", "2b", 0, 0.5, 0.2544], ["Zn", "2a", 0, 0, 0.6218], ["Zn", "2b", 0, 0.5, 0.7493], ["Ga", "2a", 0, 0, 0.3796]], "relaxed_in": "r²SCAN", "starting_structure": "a calculated one from the Alexandria database"}, "ground_state": {"method": "r²SCAN", "program": "our DFT code", "energy_above_hull_meV_per_atom": 75, "magnetic_order": "none"}, "run_times": {"this_property": ["Our DFT code, r²SCAN single point with Bader charges (5 atoms, 972 k-points): 33 s on 4 vCPUs (AMD EPYC)."]}}